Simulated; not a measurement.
{"formula": "MnSi", "space_group": "P2_13", "property": "surface energy and work function", "of": {"face": "(1 1 1)", "terminations": ["half a plane of Si, with Mn at 0.31 Å beneath it as cut", "half a plane of Si, with 3 Mn at 0.86 Å beneath it as cut"]}, "method": {"name": "r²SCAN on a slab", "program": "dft", "known_error": "In our r²SCAN tests on four faces of Fe and Ni, work functions were 0.25 to 1.0 eV too low, and Fe's mean surface energy matched measurement; other magnets' are untested."}, "notes": ["The slab was started in the crystal's magnetic order, and no other was tried at the face.", "The surface stress is rough: in our test on one face of a metal, it went from 0.8 to 1.9 N/m with the mesh and the thickness.", "The moments are sizes, for each element's outermost atoms, however deep those lie. Each is within a sphere whose radius is about 0.4 of its atom's shortest bond, so a change in that bond at the face changes the value by that alone.", "The cut leaves half of one plane on each side, and a face that ends in a whole plane can have very different values.", "The cut breaks 34.8 Mn–Si (2.32 to 2.53 Å) and 16.7 Mn–Mn (2.80 Å) bonds per nm², for the two new faces together.", "The slab's two sides differ, so its energy and stress are their means, and any pair of numbers is in the order of the terminations.", "The slab is bare and stoichiometric. A learned potential (PET-OMat) chose its cut and starting positions, from which r²SCAN relaxed it, with its middle held. A reconstruction may have been missed, and no other thickness was tried.", "The remaining notes are on the crystal's structure and ground state.", "r²SCAN can give a metal moments that are too large, or that the real one lacks, and can choose the wrong order."], "structure": {"cell": {"a": 4.556}, "sites": [["Mn", "4a", 0.1109, 0.1109, 0.1109], ["Si", "4a", 0.4047, 0.4047, 0.4047]], "relaxed_in": "r²SCAN", "starting_structure": "a measured one from the Crystallography Open Database", "slab": {"atoms": 64, "thickness_A": 10.5, "surface_cell": {"a": 6.44, "b": 11.16, "gamma": 90.0}}}, "values": {"mean_surface_energy_J_per_m2": 2.07, "work_function_eV": [4.29, 4.31], "mean_tensile_surface_stress_averaged_over_directions_N_per_m": 0.8, "outer_atoms_move_out_from_slab_middle_A": [{"Si": 0.15}, {"Si": 0.03}], "moment_within_spheres_of_topmost_atoms_μB": [{"Mn": 3.08}, {"Mn": {"least": 2.85, "greatest": 3.26}}], "their_moment_within_spheres_in_the_crystal_μB": [{"Mn": 2.19}, {"Mn": 2.19}]}, "ground_state": {"method": "r²SCAN", "program": "dft", "energy_above_hull_meV_per_atom": 0, "magnetic_order": "ferromagnetic"}, "notes_on_the_results": {"notes": ["Another cut of this face gives 2.07 J/m², as the mean of its two sides."]}, "run_times": {"this_property": ["The learned potential PET-OMat, first guess at the structure, which DFT may not use (8 atoms): 10 s on 4 vCPUs (Intel Xeon).", "The learned potential PET-OMat, screening and relaxations of candidate slabs, 3 runs (at most 96 atoms): from 41 s (1 face) to 98 s (8 faces) on 16 vCPUs, summing to 3.3 min.", "r²SCAN relaxation in a fixed cell, 4 runs (spin-polarised, cell with vacuum): from 7.3 min (24 atoms, 64 k-points, 4 steps) to 2.2 h (64 atoms, 24 k-points, 15 steps) on 16 vCPUs, summing to 2.6 h.", "r²SCAN single point, 8 runs (spin-polarised): from 1.7 min (8 atoms, 2,160 k-points) to 78 min (64 atoms, 45 k-points, cell with vacuum) on 16 vCPUs (AMD EPYC), summing to 1.7 h.", "Together these used 71 vCPU-hours.", "These runs were for 4 cuts of its faces together."]}}